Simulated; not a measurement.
{"series": "A free film of tetragonal (P4₂/nmc) Hf0.5Zr0.5O2 with (110) faces, 6 layers of cations thick, at its crystal's own lattice, with n × (O replaced by NH) on each face of the cell", "what_changes": "the number n", "about": "These values are gathered from the members' own records, and the series may have further members that aren't given here. A pair of members is compared in the methods that have both. The methods disagree on it if two put it in opposite orders, each by more than any stated margin, and it's otherwise too close to tell if one is within that margin. Signs are counted likewise. A percentage is null where the mean size is within the margin. Agreement between methods doesn't show that they're right.", "quantities": [{"quantity": "the mean surface energy of its two faces, against free NH3 and H2O at 0 K, in J/m²", "methods_and_checks": ["Single points, in VASP unless another code is named, on r²SCAN+rVV10 structures that the learned potential PET-MAD searched, at 0 K with static nuclei. One-shot HSE06 is HSE06's energy and levels on r²SCAN+rVV10's orbitals, without self-consistency. It hasn't been checked against measurements. A search with twice the effort, from another seed, found a lower form, by over 0.02 J/m², in 3 of 34 films with an ending or moved ions that keep their phase. The largest gain was 0.09 J/m², or 8% of their mean surface energy. The records give the forms so found, but a film with no such start may have missed as much."], "members": [{"member": "n = 1", "note": "A film that we count as having left this phase is 0.51 J/m² lower in r²SCAN+rVV10. Any faces with which it leaves its phase are passed over, so its faces needn't be those that it has at other thicknesses. The bare film that its change counts from is only metastable, 0.64 J/m² over one that has left the phase, in r²SCAN+rVV10.", "r²SCAN+rVV10": 2.73, "r²SCAN": 2.477, "PBEsol": 2.375, "LDA": 2.683, "one-shot HSE06": 2.318, "HSE06": 2.317}, {"member": "n = 2", "note": "A film that we count as having left this phase is 0.40 J/m² lower in r²SCAN+rVV10. Any faces with which it leaves its phase are passed over, so its faces needn't be those that it has at other thicknesses. The bare film that its change counts from is only metastable, 0.64 J/m² over one that has left the phase, in r²SCAN+rVV10.", "r²SCAN+rVV10": 3.27, "r²SCAN": 3.046, "PBEsol": 2.815, "LDA": 3.097, "one-shot HSE06": 2.79, "HSE06": 2.787}], "agreement": {"margin": 0.02, "all methods": {"on_each_member's_sign": {"agree": 2, "disagree": 0}, "on_each_pair's_order": {"agree": 1, "disagree": 0}}, "r²SCAN against r²SCAN+rVV10": {"on_each_member's_sign": {"agree": 2, "disagree": 0}, "on_each_pair's_order": {"agree": 1, "disagree": 0}, "mean_difference": -0.239, "mean_absolute_difference_as_percent_of_the_mean_size": 8.0, "mean_absolute_difference_in_changes_between_members_as_percent_of_their_mean_size": 5.4}, "PBEsol against r²SCAN+rVV10": {"on_each_member's_sign": {"agree": 2, "disagree": 0}, "on_each_pair's_order": {"agree": 1, "disagree": 0}, "mean_difference": -0.405, "mean_absolute_difference_as_percent_of_the_mean_size": 13.5, "mean_absolute_difference_in_changes_between_members_as_percent_of_their_mean_size": 18.5}, "LDA against r²SCAN+rVV10": {"on_each_member's_sign": {"agree": 2, "disagree": 0}, "on_each_pair's_order": {"agree": 1, "disagree": 0}, "mean_difference": -0.11, "mean_absolute_difference_as_percent_of_the_mean_size": 3.7, "mean_absolute_difference_in_changes_between_members_as_percent_of_their_mean_size": 23.3}, "one-shot HSE06 against r²SCAN+rVV10": {"on_each_member's_sign": {"agree": 2, "disagree": 0}, "on_each_pair's_order": {"agree": 1, "disagree": 0}, "mean_difference": -0.446, "mean_absolute_difference_as_percent_of_the_mean_size": 14.9, "mean_absolute_difference_in_changes_between_members_as_percent_of_their_mean_size": 12.6}, "HSE06 against r²SCAN+rVV10": {"on_each_member's_sign": {"agree": 2, "disagree": 0}, "on_each_pair's_order": {"agree": 1, "disagree": 0}, "mean_difference": -0.448, "mean_absolute_difference_as_percent_of_the_mean_size": 14.9, "mean_absolute_difference_in_changes_between_members_as_percent_of_their_mean_size": 13.0}}}, {"quantity": "the film's energy over the compound's usual crystal, against free NH3 and H2O at 0 K, in meV per cation", "methods_and_checks": ["Single points, in VASP unless another code is named, on r²SCAN+rVV10 structures that the learned potential PET-MAD searched, at 0 K with static nuclei. One-shot HSE06 is HSE06's energy and levels on r²SCAN+rVV10's orbitals, without self-consistency. It hasn't been checked against measurements. A search with twice the effort, from another seed, found a lower form, by over 0.02 J/m², in 3 of 34 films with an ending or moved ions that keep their phase. The largest gain was 0.09 J/m², or 8% of their mean surface energy. The records give the forms so found, but a film with no such start may have missed as much."], "members": [{"member": "n = 1", "note": "A film that we count as having left this phase is 0.51 J/m² lower in r²SCAN+rVV10. Any faces with which it leaves its phase are passed over, so its faces needn't be those that it has at other thicknesses. The bare film that its change counts from is only metastable, 0.64 J/m² over one that has left the phase, in r²SCAN+rVV10.", "r²SCAN+rVV10": 839.8, "r²SCAN": 789.9, "PBEsol": 754.6, "LDA": 816.7, "one-shot HSE06": 758.2, "HSE06": 757.0}, {"member": "n = 2", "note": "A film that we count as having left this phase is 0.40 J/m² lower in r²SCAN+rVV10. Any faces with which it leaves its phase are passed over, so its faces needn't be those that it has at other thicknesses. The bare film that its change counts from is only metastable, 0.64 J/m² over one that has left the phase, in r²SCAN+rVV10.", "r²SCAN+rVV10": 987.1, "r²SCAN": 945.2, "PBEsol": 874.6, "LDA": 929.7, "one-shot HSE06": 887.0, "HSE06": 885.3}], "agreement": {"margin": 3.0, "all methods": {"on_each_member's_sign": {"agree": 2, "disagree": 0}, "on_each_pair's_order": {"agree": 1, "disagree": 0}}, "r²SCAN against r²SCAN+rVV10": {"on_each_member's_sign": {"agree": 2, "disagree": 0}, "on_each_pair's_order": {"agree": 1, "disagree": 0}, "mean_difference": -45.9, "mean_absolute_difference_as_percent_of_the_mean_size": 5.0, "mean_absolute_difference_in_changes_between_members_as_percent_of_their_mean_size": 5.4}, "PBEsol against r²SCAN+rVV10": {"on_each_member's_sign": {"agree": 2, "disagree": 0}, "on_each_pair's_order": {"agree": 1, "disagree": 0}, "mean_difference": -98.8, "mean_absolute_difference_as_percent_of_the_mean_size": 10.8, "mean_absolute_difference_in_changes_between_members_as_percent_of_their_mean_size": 18.5}, "LDA against r²SCAN+rVV10": {"on_each_member's_sign": {"agree": 2, "disagree": 0}, "on_each_pair's_order": {"agree": 1, "disagree": 0}, "mean_difference": -40.2, "mean_absolute_difference_as_percent_of_the_mean_size": 4.4, "mean_absolute_difference_in_changes_between_members_as_percent_of_their_mean_size": 23.3}, "one-shot HSE06 against r²SCAN+rVV10": {"on_each_member's_sign": {"agree": 2, "disagree": 0}, "on_each_pair's_order": {"agree": 1, "disagree": 0}, "mean_difference": -90.8, "mean_absolute_difference_as_percent_of_the_mean_size": 9.9, "mean_absolute_difference_in_changes_between_members_as_percent_of_their_mean_size": 12.6}, "HSE06 against r²SCAN+rVV10": {"on_each_member's_sign": {"agree": 2, "disagree": 0}, "on_each_pair's_order": {"agree": 1, "disagree": 0}, "mean_difference": -92.3, "mean_absolute_difference_as_percent_of_the_mean_size": 10.1, "mean_absolute_difference_in_changes_between_members_as_percent_of_their_mean_size": 12.9}}}, {"quantity": "the film's gap, in eV", "methods_and_checks": ["Single points, in VASP unless another code is named, on r²SCAN+rVV10 structures that the learned potential PET-MAD searched, at 0 K with static nuclei. One-shot HSE06 is HSE06's energy and levels on r²SCAN+rVV10's orbitals, without self-consistency. The crystals' ionisation energies in HSE06, one-shot or self-consistent, against 9 from photoemission on oxides and GaN: 7% off on average (our mark is 10%), and 3 are too large in size; the changes between them are 71% off (mark 50%), and 24 of 27 go the right way. This missed our marks. A search with twice the effort, from another seed, found a lower form, by over 0.02 J/m², in 3 of 34 films with an ending or moved ions that keep their phase. The largest gain was 0.09 J/m², or 8% of their mean surface energy. The records give the forms so found, but a film with no such start may have missed as much. With hydrogen on the faces, the levels depend on which of several nearly tied arrangements is lowest. In 33 of our first 94 watered films with several forms, those within 0.1 eV of each other differed by over 0.5 eV in the vacuum's step, and by up to 1.9 eV, or 30% of an ionisation energy. One-shot gaps are wider than self-consistent ones by 10% in TiO2, 32% in CeO2, and within 5% of them in our other compounds that had both."], "members": [{"member": "n = 1", "note": "A film that we count as having left this phase is 0.51 J/m² lower in r²SCAN+rVV10. Any faces with which it leaves its phase are passed over, so its faces needn't be those that it has at other thicknesses. The bare film that its change counts from is only metastable, 0.64 J/m² over one that has left the phase, in r²SCAN+rVV10.", "r²SCAN+rVV10": 3.11, "one-shot HSE06": 4.09, "HSE06": 4.0}, {"member": "n = 2", "note": "A film that we count as having left this phase is 0.40 J/m² lower in r²SCAN+rVV10. Any faces with which it leaves its phase are passed over, so its faces needn't be those that it has at other thicknesses. The bare film that its change counts from is only metastable, 0.64 J/m² over one that has left the phase, in r²SCAN+rVV10.", "r²SCAN+rVV10": 3.29, "one-shot HSE06": 4.29, "HSE06": 4.21}], "agreement": {"margin": 0.05, "all methods": {"on_each_member's_sign": {"agree": 2, "disagree": 0}, "on_each_pair's_order": {"agree": 1, "disagree": 0}}, "one-shot HSE06 against r²SCAN+rVV10": {"on_each_member's_sign": {"agree": 2, "disagree": 0}, "on_each_pair's_order": {"agree": 1, "disagree": 0}, "mean_difference": 0.99, "mean_absolute_difference_as_percent_of_the_mean_size": 30.9, "mean_absolute_difference_in_changes_between_members_as_percent_of_their_mean_size": 11.1}, "HSE06 against r²SCAN+rVV10": {"on_each_member's_sign": {"agree": 2, "disagree": 0}, "on_each_pair's_order": {"agree": 1, "disagree": 0}, "mean_difference": 0.905, "mean_absolute_difference_as_percent_of_the_mean_size": 28.3, "mean_absolute_difference_in_changes_between_members_as_percent_of_their_mean_size": 16.7}}}, {"quantity": "the crystal's ionisation energy through the film's faces, as their mean, in eV", "methods_and_checks": ["Single points, in VASP unless another code is named, on r²SCAN+rVV10 structures that the learned potential PET-MAD searched, at 0 K with static nuclei. One-shot HSE06 is HSE06's energy and levels on r²SCAN+rVV10's orbitals, without self-consistency. The crystals' ionisation energies in HSE06, one-shot or self-consistent, against 9 from photoemission on oxides and GaN: 7% off on average (our mark is 10%), and 3 are too large in size; the changes between them are 71% off (mark 50%), and 24 of 27 go the right way. This missed our marks. A search with twice the effort, from another seed, found a lower form, by over 0.02 J/m², in 3 of 34 films with an ending or moved ions that keep their phase. The largest gain was 0.09 J/m², or 8% of their mean surface energy. The records give the forms so found, but a film with no such start may have missed as much. With hydrogen on the faces, the levels depend on which of several nearly tied arrangements is lowest. In 33 of our first 94 watered films with several forms, those within 0.1 eV of each other differed by over 0.5 eV in the vacuum's step, and by up to 1.9 eV, or 30% of an ionisation energy. One-shot gaps are wider than self-consistent ones by 10% in TiO2, 32% in CeO2, and within 5% of them in our other compounds that had both."], "members": [{"member": "n = 1", "note": "A film that we count as having left this phase is 0.51 J/m² lower in r²SCAN+rVV10. Any faces with which it leaves its phase are passed over, so its faces needn't be those that it has at other thicknesses. The bare film that its change counts from is only metastable, 0.64 J/m² over one that has left the phase, in r²SCAN+rVV10.", "r²SCAN+rVV10": 7.02, "one-shot HSE06": 7.73, "HSE06": 7.72}, {"member": "n = 2", "note": "A film that we count as having left this phase is 0.40 J/m² lower in r²SCAN+rVV10. Any faces with which it leaves its phase are passed over, so its faces needn't be those that it has at other thicknesses. The bare film that its change counts from is only metastable, 0.64 J/m² over one that has left the phase, in r²SCAN+rVV10.", "r²SCAN+rVV10": 6.08, "one-shot HSE06": 6.78, "HSE06": 6.69}], "agreement": {"margin": 0.05, "all methods": {"on_each_member's_sign": {"agree": 2, "disagree": 0}, "on_each_pair's_order": {"agree": 1, "disagree": 0}}, "one-shot HSE06 against r²SCAN+rVV10": {"on_each_member's_sign": {"agree": 2, "disagree": 0}, "on_each_pair's_order": {"agree": 1, "disagree": 0}, "mean_difference": 0.705, "mean_absolute_difference_as_percent_of_the_mean_size": 10.8, "mean_absolute_difference_in_changes_between_members_as_percent_of_their_mean_size": 1.1}, "HSE06 against r²SCAN+rVV10": {"on_each_member's_sign": {"agree": 2, "disagree": 0}, "on_each_pair's_order": {"agree": 1, "disagree": 0}, "mean_difference": 0.655, "mean_absolute_difference_as_percent_of_the_mean_size": 10.0, "mean_absolute_difference_in_changes_between_members_as_percent_of_their_mean_size": 9.6}}}, {"quantity": "the energy of the change from the bare film, against free NH3 and H2O at 0 K, in eV for each (O replaced by NH)", "methods_and_checks": ["Single points, in VASP unless another code is named, on r²SCAN+rVV10 structures that the learned potential PET-MAD searched, at 0 K with static nuclei. One-shot HSE06 is HSE06's energy and levels on r²SCAN+rVV10's orbitals, without self-consistency. It hasn't been checked against measurements. A search with twice the effort, from another seed, found a lower form, by over 0.02 J/m², in 3 of 34 films with an ending or moved ions that keep their phase. The largest gain was 0.09 J/m², or 8% of their mean surface energy. The records give the forms so found, but a film with no such start may have missed as much."], "members": [{"member": "n = 1", "note": "A film that we count as having left this phase is 0.51 J/m² lower in r²SCAN+rVV10. Any faces with which it leaves its phase are passed over, so its faces needn't be those that it has at other thicknesses. The bare film that its change counts from is only metastable, 0.64 J/m² over one that has left the phase, in r²SCAN+rVV10.", "r²SCAN+rVV10": 0.88, "r²SCAN": 0.912, "PBEsol": 0.839, "LDA": 0.81, "one-shot HSE06": 0.826, "HSE06": 0.829}, {"member": "n = 2", "note": "A film that we count as having left this phase is 0.40 J/m² lower in r²SCAN+rVV10. Any faces with which it leaves its phase are passed over, so its faces needn't be those that it has at other thicknesses. The bare film that its change counts from is only metastable, 0.64 J/m² over one that has left the phase, in r²SCAN+rVV10.", "r²SCAN+rVV10": 0.882, "r²SCAN": 0.922, "PBEsol": 0.779, "LDA": 0.744, "one-shot HSE06": 0.8, "HSE06": 0.799}], "agreement": {"margin": 0.03, "all methods": {"on_each_member's_sign": {"agree": 2, "disagree": 0}, "on_each_pair's_order": {"agree": 0, "disagree": 0, "too_close_to_tell": 1}}, "r²SCAN against r²SCAN+rVV10": {"on_each_member's_sign": {"agree": 2, "disagree": 0}, "on_each_pair's_order": {"agree": 0, "disagree": 0, "too_close_to_tell": 1}, "mean_difference": 0.036, "mean_absolute_difference_as_percent_of_the_mean_size": 4.1, "mean_absolute_difference_in_changes_between_members_as_percent_of_their_mean_size": null}, "PBEsol against r²SCAN+rVV10": {"on_each_member's_sign": {"agree": 2, "disagree": 0}, "on_each_pair's_order": {"agree": 0, "disagree": 0, "too_close_to_tell": 1}, "mean_difference": -0.072, "mean_absolute_difference_as_percent_of_the_mean_size": 8.2, "mean_absolute_difference_in_changes_between_members_as_percent_of_their_mean_size": null}, "LDA against r²SCAN+rVV10": {"on_each_member's_sign": {"agree": 2, "disagree": 0}, "on_each_pair's_order": {"agree": 0, "disagree": 0, "too_close_to_tell": 1}, "mean_difference": -0.104, "mean_absolute_difference_as_percent_of_the_mean_size": 11.8, "mean_absolute_difference_in_changes_between_members_as_percent_of_their_mean_size": null}, "one-shot HSE06 against r²SCAN+rVV10": {"on_each_member's_sign": {"agree": 2, "disagree": 0}, "on_each_pair's_order": {"agree": 0, "disagree": 0, "too_close_to_tell": 1}, "mean_difference": -0.068, "mean_absolute_difference_as_percent_of_the_mean_size": 7.7, "mean_absolute_difference_in_changes_between_members_as_percent_of_their_mean_size": null}, "HSE06 against r²SCAN+rVV10": {"on_each_member's_sign": {"agree": 2, "disagree": 0}, "on_each_pair's_order": {"agree": 0, "disagree": 0, "too_close_to_tell": 1}, "mean_difference": -0.067, "mean_absolute_difference_as_percent_of_the_mean_size": 7.6, "mean_absolute_difference_in_changes_between_members_as_percent_of_their_mean_size": null}}}, {"quantity": "the mean surface stress, in N/m", "methods_and_checks": ["Single points, in VASP unless another code is named, on r²SCAN+rVV10 structures that the learned potential PET-MAD searched, at 0 K with static nuclei. One-shot HSE06 is HSE06's energy and levels on r²SCAN+rVV10's orbitals, without self-consistency. It hasn't been checked against measurements. A search with twice the effort, from another seed, found a lower form, by over 0.02 J/m², in 3 of 34 films with an ending or moved ions that keep their phase. The largest gain was 0.09 J/m², or 8% of their mean surface energy. The records give the forms so found, but a film with no such start may have missed as much."], "members": [{"member": "n = 1", "note": "A film that we count as having left this phase is 0.51 J/m² lower in r²SCAN+rVV10. Any faces with which it leaves its phase are passed over, so its faces needn't be those that it has at other thicknesses. The bare film that its change counts from is only metastable, 0.64 J/m² over one that has left the phase, in r²SCAN+rVV10.", "r²SCAN+rVV10": 3.45}, {"member": "n = 2", "note": "A film that we count as having left this phase is 0.40 J/m² lower in r²SCAN+rVV10. Any faces with which it leaves its phase are passed over, so its faces needn't be those that it has at other thicknesses. The bare film that its change counts from is only metastable, 0.64 J/m² over one that has left the phase, in r²SCAN+rVV10.", "r²SCAN+rVV10": -0.04}]}]}